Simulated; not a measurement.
{"material": "amorphous SiO₂/largely crystalline HfO₂ with an oxide layer of 50% Rb and 50% Tb", "family": "dipole layers between amorphous silica and largely crystalline hafnia", "design": {"dopant": "Rb", "codopant": "Tb", "share": 50}, "added_cations_1e14_per_cm2": {"Rb": 3.63, "Tb": 3.63}, "method": "Learned potentials made this structure. NEP89 quenched the two films, and PET-MAD relaxed them, and then, with every mass set to 25 u, melted the middle of the stack at 5000 K, held it at 3200 K for 4.5 ps, cooled it to 1400 K in 9 ps and then to 100 K, and relaxed it. r²SCAN in our DFT code at 500 eV (PAW, Γ point, dipole correction) then relaxed it for up to 12 steps, towards 0.12 eV/Å. Atoms tagged 0 stayed where the potentials put them, and those tagged 2 moved as one body. The undoped stacks' and crystalline oxides' values were calculated beforehand in our DFT code, with the same PAW files. A threshold shift is the vacuum step of a blank, which is the same stack with a layer of HfO₂, less this stack's. The learned potential is poor for open 4f shells, so it melted Y in place of Tb, and only the DFT relaxation tells the two apart. There Tb is trivalent, with its 4f electrons held in the core, so their levels are left out of the gap.", "check_against_measurements": "This method missed its check: for six elements, differences between mean shifts were 0.32 V off, where 0.25 was allowed and predicting no change gives 0.44. That supports a large change's direction, and not its size. The other quantities are unchecked. No measured shift was compared for Rb. No measured shift was compared for Tb.", "limits": "There is no silicon channel, gate metal or fixed charge, and the layer was put at the interface by hand. The potentials have no explicit long-range electrostatics. PET-MAD's energies favour large dipoles more than r²SCAN's do, so it probably exaggerates differences between layers. The slab's free faces can set its gap. The melt's height is fixed by an assumed volume for each oxide, which the added thickness mostly repeats.", "note": "This is one small glass. Its step scatters from glass to glass by 0.6 to 1.2 V, depending on the layer, so only the mean of many is a prediction. A state's shares are as our DFT code divides it among the atoms, and another division would give other shares.", "caution": "Some of these results are doubtful; see the notes after them.", "zero_of_the_shifts": "The blank only adds HfO₂ to HfO₂, which should shift nothing, yet its vacuum step lies 0.26 ± 0.05 V from that of the stack with no layer, for an unknown cause. So the zero of these shifts is unsure by about that much, and those from the blank were mostly more negative than the measured ones.", "threshold_shift_of_all_cells_V": {"mean": -1.155, "standard_error": 0.095, "cells": 125, "mean_from_the_stack_with_no_layer": -0.887}, "r2SCAN": {"vacuum_step_hafnia_less_silica_eV": 0.606, "slab_gap_eV": 3.194, "highest_filled_state_shares": {"O": 0.94, "Si": 0.0, "Hf": 0.04, "Tb": 0.01, "Rb": 0.01}, "lowest_empty_state_shares": {"O": 0.65, "Si": 0.24, "Hf": 0.01, "Tb": 0.02, "Rb": 0.07}, "threshold_shift_V": -1.49, "largest_force_left_eV_per_angstrom": 0.075, "dopants": {"Rb": {"effective_coordination_number": 4.33, "oxygen_bond_angstrom": 2.879, "share_of_its_oxygens_on_Si": 0.25, "share_of_its_oxygens_on_Hf": 0.75}, "Tb": {"effective_coordination_number": 5.67, "oxygen_bond_angstrom": 2.265, "share_of_its_oxygens_on_Si": 0.1, "share_of_its_oxygens_on_Hf": 0.9}}, "Si_O_Si_bridges": 48, "oxygens_on_one_Si": 1, "O_O_bonds": 0}, "structure_from_the_learned_potentials": {"cell_angstrom": [10.5, 10.5, 29.0], "elements": "O Si O O O O Si O O O Si O O Si O O Si Si Si O O Si O O O Si Si O Si O O O Si O O Si Si O O Si O Si O Si O O O O Si Si O O Si O O Si O O Si O O O O O O O Si O O O Si O O O Hf O O O O O Hf O O Hf O O Hf O O O Hf O O O Hf O O O Hf O Hf O O O O O O O O O O O Hf O O Hf Hf Hf O O Hf O O Hf Hf Hf Hf Hf Hf Hf O O O Hf Hf Hf O O O O O O Hf O Tb Rb O O Tb O O Rb O Tb O O Rb Rb O Tb", "tags": "0100100010110011011101001011001101001001100010000001001000010111011011111122122211121122122121122121112221121222221121222221212221111111211112121111111111111111", "positions_angstrom": [[7.891, 5.193, 6.175], [9.321, 1.846, 10.241], [6.822, 0.282, 7.905], [1.609, 0.13, 7.855], [1.895, 1.444, 10.12], [0.536, 1.276, 5.734], [8.693, 3.921, 6.839], [8.406, 7.182, 7.876], [2.403, 6.701, 11.984], [0.491, 7.145, 7.769], [8.807, 4.719, 9.937], [7.803, 1.724, 9.73], [2.058, 3.404, 5.225], [9.74, 7.282, 8.815], [9.691, 6.11, 9.977], [7.076, 8.948, 9.785], [4.563, 2.6, 8.114], [2.358, 8.093, 11.167], [3.272, 5.178, 11.791], [7.306, 5.061, 10.438], [5.439, 8.671, 7.608], [9.936, 9.415, 10.98], [3.94, 5.146, 5.086], [1.858, 6.798, 5.496], [3.059, 5.312, 10.022], [4.308, 0.776, 5.785], [6.017, 6.005, 10.788], [3.473, 9.117, 11.807], [6.03, 9.64, 8.759], [7.02, 7.79, 5.702], [6.657, 4.045, 16.576], [3.95, 1.158, 11.797], [7.302, 1.797, 8.171], [9.811, 8.758, 9.508], [4.41, 7.724, 5.34], [0.564, 7.515, 6.172], [7.106, 8.733, 11.389], [9.622, 7.086, 5.544], [4.414, 2.258, 5.036], [3.154, 2.204, 10.779], [8.661, 8.896, 11.885], [1.221, 1.483, 8.658], [6.127, 2.892, 8.211], [3.434, 6.524, 5.822], [4.955, 5.249, 11.722], [3.928, 3.719, 7.159], [5.436, 10.142, 5.428], [4.317, 1.161, 7.377], [8.194, 6.815, 6.296], [3.628, 3.622, 5.57], [8.135, 2.38, 6.887], [3.202, 4.922, 13.446], [0.884, 2.815, 6.154], [3.536, 6.479, 7.432], [10.141, 1.591, 8.888], [1.424, 10.497, 6.234], [8.848, 4.271, 8.4], [2.868, 0.084, 5.497], [5.616, 8.594, 5.991], [9.439, 3.413, 10.788], [0.703, 9.109, 5.915], [6.609, 7.235, 11.713], [2.744, 3.458, 11.668], [4.854, 10.219, 9.75], [10.112, 3.799, 6.066], [4.11, 2.654, 9.619], [3.618, 6.504, 9.069], [1.507, 2.741, 7.67], [5.228, 6.609, 9.495], [0.905, 8.874, 11.479], [4.594, 10.191, 11.356], [2.787, 7.848, 9.617], [5.387, 1.106, 17.801], [6.776, 8.701, 20.172], [10.112, 0.719, 22.434], [8.365, 10.103, 22.147], [10.167, 1.004, 20.388], [6.613, 9.781, 23.959], [8.363, 7.379, 21.955], [8.36, 2.13, 21.948], [5.172, 2.619, 16.498], [5.338, 2.472, 14.568], [10.092, 3.819, 16.238], [4.862, 8.634, 23.536], [6.931, 3.468, 19.49], [3.18, 2.097, 16.234], [1.361, 8.635, 23.54], [1.361, 4.857, 22.15], [8.101, 8.923, 17.962], [4.861, 10.104, 22.145], [8.361, 3.38, 23.534], [1.569, 3.591, 17.986], [8.362, 4.854, 22.148], [1.139, 0.946, 18.09], [9.904, 10.061, 17.662], [3.113, 2.088, 23.904], [3.116, 7.339, 23.912], [2.91, 3.693, 20.068], [6.612, 5.968, 22.439], [3.077, 0.999, 20.083], [1.992, 7.771, 16.867], [9.991, 3.392, 19.584], [4.859, 4.856, 22.148], [6.608, 7.34, 23.907], [6.611, 2.088, 23.902], [2.24, 8.702, 18.638], [6.57, 6.194, 20.261], [4.858, 7.381, 21.952], [10.088, 0.787, 16.08], [4.859, 2.13, 21.948], [10.108, 2.087, 23.907], [1.361, 10.105, 22.147], [3.111, 0.719, 22.433], [1.358, 7.383, 21.958], [10.097, 8.773, 19.503], [8.48, 2.12, 19.867], [8.363, 8.633, 23.538], [0.913, 2.331, 16.33], [3.11, 9.781, 23.96], [1.358, 2.132, 21.95], [4.86, 3.38, 23.534], [10.113, 9.78, 23.963], [10.109, 7.338, 23.916], [1.151, 7.581, 19.929], [10.111, 5.97, 22.442], [1.364, 2.276, 19.741], [1.36, 3.383, 23.536], [6.613, 0.717, 22.432], [3.11, 5.971, 22.44], [6.679, 10.144, 18.725], [3.044, 9.203, 16.074], [4.906, 6.309, 18.256], [4.888, 9.15, 18.592], [8.397, 7.544, 19.675], [6.502, 5.011, 18.314], [5.011, 7.549, 19.83], [6.611, 4.529, 23.962], [10.026, 6.296, 20.328], [6.639, 0.93, 20.318], [8.343, 0.937, 18.255], [8.207, 6.112, 18.187], [10.111, 4.528, 23.964], [2.997, 5.075, 18.47], [3.11, 4.529, 23.964], [3.305, 2.806, 13.903], [8.245, 2.528, 14.656], [9.783, 0.561, 11.171], [4.578, 3.825, 18.061], [10.085, 4.895, 18.082], [6.036, 9.806, 12.045], [0.186, 8.524, 16.53], [1.081, 10.047, 14.156], [1.214, 6.319, 18.38], [4.805, 2.454, 19.827], [2.807, 5.965, 16.509], [3.131, 6.496, 20.216], [5.013, 6.474, 14.943], [0.601, 5.374, 14.116], [1.272, 2.42, 14.373], [3.278, 0.028, 17.81]]}, "structure_after_r2SCAN": {"cell_angstrom": [10.5, 10.5, 29.0], "elements": "O Si O O O O Si O O O Si O O Si O O Si Si Si O O Si O O O Si Si O Si O O O Si O O Si Si O O Si O Si O Si O O O O Si Si O O Si O O Si O O Si O O O O O O O Si O O O Si O O O Hf O O O O O Hf O O Hf O O Hf O O O Hf O O O Hf O O O Hf O Hf O O O O O O O O O O O Hf O O Hf Hf Hf O O Hf O O Hf Hf Hf Hf Hf Hf Hf O O O Hf Hf Hf O O O O O O Hf O Tb Rb O O Tb O O Rb O Tb O O Rb Rb O Tb", "tags": "0100100010110011011101001011001101001001100010000001001000010111011011111122122211121122122121122121112221121222221121222221212221111111211112121111111111111111", "positions_angstrom": [[7.891, 5.193, 6.175], [9.322, 1.859, 10.23], [6.822, 0.282, 7.905], [1.609, 0.13, 7.855], [1.902, 1.482, 10.118], [0.536, 1.276, 5.734], [8.693, 3.921, 6.839], [8.406, 7.182, 7.876], [2.404, 6.769, 11.924], [0.491, 7.145, 7.769], [8.786, 4.722, 9.94], [7.805, 1.735, 9.722], [2.058, 3.404, 5.225], [9.74, 7.282, 8.815], [9.671, 6.115, 9.972], [7.082, 8.939, 9.767], [4.563, 2.6, 8.114], [2.371, 8.156, 11.135], [3.211, 5.211, 11.808], [7.282, 5.042, 10.452], [5.439, 8.671, 7.608], [9.947, 9.422, 10.97], [3.94, 5.146, 5.086], [1.858, 6.798, 5.496], [3.009, 5.322, 10.013], [4.308, 0.776, 5.785], [5.982, 5.989, 10.805], [3.514, 9.132, 11.778], [6.03, 9.64, 8.759], [7.02, 7.79, 5.702], [5.878, 5.409, 16.549], [3.993, 1.174, 11.758], [7.302, 1.797, 8.171], [9.814, 8.761, 9.496], [4.41, 7.724, 5.34], [0.564, 7.515, 6.172], [7.109, 8.725, 11.372], [9.622, 7.086, 5.544], [4.414, 2.258, 5.036], [3.171, 2.235, 10.804], [8.666, 8.894, 11.866], [1.221, 1.483, 8.658], [6.127, 2.892, 8.211], [3.434, 6.524, 5.822], [4.905, 5.256, 11.737], [3.928, 3.719, 7.159], [5.436, 10.142, 5.428], [4.317, 1.161, 7.377], [8.194, 6.815, 6.296], [3.628, 3.622, 5.57], [8.135, 2.38, 6.887], [3.015, 5.053, 13.446], [0.884, 2.815, 6.154], [3.536, 6.479, 7.432], [10.137, 1.584, 8.874], [1.424, 10.497, 6.234], [8.848, 4.271, 8.4], [2.868, 0.084, 5.497], [5.616, 8.594, 5.991], [9.435, 3.42, 10.768], [0.703, 9.109, 5.915], [6.61, 7.229, 11.691], [2.734, 3.478, 11.69], [4.864, 10.231, 9.731], [10.112, 3.799, 6.066], [4.095, 2.688, 9.609], [3.596, 6.508, 9.078], [1.507, 2.741, 7.67], [5.211, 6.582, 9.493], [0.924, 8.933, 11.458], [4.617, 10.219, 11.34], [2.798, 7.887, 9.58], [4.651, 2.468, 18.006], [6.035, 10.044, 20.284], [9.368, 2.126, 22.518], [7.621, 11.51, 22.231], [9.435, 2.414, 20.456], [5.869, 11.188, 24.043], [7.619, 8.787, 22.039], [7.616, 3.537, 22.032], [4.507, 3.862, 16.612], [4.84, 3.064, 14.876], [9.49, 5.047, 16.115], [4.117, 10.041, 23.62], [6.202, 4.831, 19.48], [2.528, 3.315, 16.354], [0.617, 10.042, 23.624], [0.617, 6.264, 22.234], [7.344, 10.232, 18.069], [4.117, 11.511, 22.228], [7.617, 4.788, 23.618], [0.866, 4.886, 17.98], [7.618, 6.262, 22.231], [0.383, 2.252, 18.165], [9.127, 11.366, 17.817], [2.369, 3.495, 23.987], [2.372, 8.747, 23.996], [2.136, 5.101, 20.119], [5.868, 7.376, 22.522], [2.312, 2.395, 20.137], [1.217, 9.141, 16.885], [9.232, 4.755, 19.513], [4.115, 6.263, 22.232], [5.864, 8.748, 23.991], [5.867, 3.496, 23.985], [1.494, 10.019, 18.674], [5.826, 7.545, 20.299], [4.114, 8.788, 22.036], [9.264, 2.066, 16.192], [4.115, 3.537, 22.031], [9.364, 3.494, 23.99], [0.617, 11.512, 22.231], [2.367, 2.126, 22.516], [0.614, 8.79, 22.041], [9.366, 10.118, 19.599], [7.732, 3.504, 19.946], [7.619, 10.04, 23.622], [0.21, 3.498, 16.365], [2.366, 11.188, 24.044], [0.614, 3.539, 22.034], [4.116, 4.788, 23.617], [9.369, 11.187, 24.047], [9.365, 8.745, 24.0], [0.412, 8.89, 19.994], [9.367, 7.378, 22.525], [0.601, 3.638, 19.798], [0.616, 4.79, 23.62], [5.869, 2.125, 22.516], [2.366, 7.378, 22.524], [5.939, 11.477, 18.872], [2.148, 10.652, 16.051], [4.128, 7.652, 18.308], [4.152, 10.48, 18.681], [7.654, 8.86, 19.753], [5.749, 6.374, 18.329], [4.263, 8.88, 19.909], [5.867, 5.936, 24.045], [9.29, 7.662, 20.401], [5.903, 2.32, 20.418], [7.598, 2.25, 18.382], [7.48, 7.421, 18.236], [9.367, 5.935, 24.047], [2.247, 6.393, 18.534], [2.365, 5.936, 24.047], [2.79, 3.009, 14.11], [7.509, 3.823, 14.682], [9.768, 0.57, 11.154], [3.835, 5.173, 18.102], [9.378, 6.208, 17.954], [6.06, 9.817, 12.024], [-0.632, 9.813, 16.647], [-0.36, 11.092, 14.207], [0.496, 7.626, 18.418], [4.07, 3.835, 19.908], [1.993, 7.357, 16.404], [2.384, 7.866, 20.295], [4.241, 7.369, 14.853], [0.555, 6.195, 14.103], [0.662, 3.226, 14.443], [2.537, 1.36, 17.922]]}, "notes_on_the_results": {"known_limit": "Where our DFT code holds a lanthanide's 4f shell in the core, it uses pslibrary's PAW files with an added f projector. That projector was set by agreement with VASP, so a repeat in VASP isn't wholly independent. "}, "run_times": ["melt and quench of 2 cells with the learned potential PET-MAD, 64 runs (160 atoms): 2,003 to 4,885 s each on 4 vCPUs (AMD EPYC, Intel Xeon).", "r²SCAN relaxation in our DFT code, 125 runs (160 atoms): 117 to 984 s each on 16 vCPUs (AMD EPYC, Intel Xeon).", "HSE06 single point in our DFT code, 4 runs (160 atoms): 508 to 634 s each on 16 vCPUs (AMD EPYC)."]}